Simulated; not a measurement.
{"formula": "Tl2Te3", "space_group": "Cc", "property": "relaxed structure and ground state", "method": {"name": "rev-vdW-DF2", "program": "VASP 6.6.1", "in_general": "The crystal is relaxed with density functional theory in VASP, a plane-wave PAW code, using rev-vdW-DF2, a nonlocal van der Waals functional, with spin. DFT starts from a learned potential's guess (PET-MAD or PET-OMat) where that lies near the starting structure, and from the starting structure too where the guess goes far. A few collinear magnetic orders are tried wherever a moment survives, and the relaxation keeps the starting symmetry unless such an order lowers it. All this is at 0 K, for perfectly ordered crystals, without zero-point energy, spin–orbit coupling or a Hubbard U. VASP gives the energies, forces and stresses, and our own optimiser moves the atoms and the cell, with the stress corrected for the finite cutoff.", "caveats": ["Spin–orbit coupling, which is left out, may narrow or close this gap. In our tests on 202 insulators with thallium, pooled over methods from PBE and r²SCAN to hybrids and G₀W₀, it took 0.15 eV off the gap in the median, and up to 1.0."]}, "structure": {"cell": {"a": 11.98, "b": 6.731, "c": 10.297, "beta": 122.51}, "sites": [["Tl", "4a", 0, 0.0144, 0], ["Tl", "4a", 0.0733, 0.4182, 0.7403], ["Te", "4a", 0.2635, 0.2299, 0.5188], ["Te", "4a", 0.2836, 0.3507, 0.1378], ["Te", "4a", 0.3269, 0.0491, 0.8061]], "relaxed_in": "rev-vdW-DF2", "starting_structure": "a calculated one from the Materials Project", "before_relaxation": {"space_group": "Cc", "cell": {"a": 12.097, "b": 6.817, "c": 10.457, "beta": 122.33}, "sites": [["Tl", "4a", 0, 0.005, 0], ["Tl", "4a", 0.0784, 0.4161, 0.7489], ["Te", "4a", 0.2714, 0.2302, 0.5261], ["Te", "4a", 0.2907, 0.3603, 0.1401], ["Te", "4a", 0.3293, 0.0441, 0.7971]]}}, "values": {"volume_Å3_per_atom": 35.01, "density_g_per_cm3": 7.51, "formation_energy_eV_per_atom": -0.141, "band_gap_eV": 0.3, "least_direct_gap_eV": 0.59, "magnetic_order": "none"}, "notes_on_the_results": {"notes": ["Relaxed Tl₂Te₃: space group Cc, 10 atoms in the primitive cell, 35.01 Å³ per atom, 7.51 g/cm³", "Neighbours: Tl1 has 7 Te at 3.33 to 3.73 Å and 1 Tl at 3.61 Å [1 more Te at 4.10 Å]. Tl2 has 8 Te at 3.46 to 3.82 Å and 1 Tl at 3.61 Å [1 more Te at 4.19 Å]. Te1 has 3 Te (1 at 2.90, 1 at 3.04 and 1 at 3.27 Å) and 4 Tl at 3.41 to 3.78 Å. Te2 has 2 Te at 3.04 and 3.09 Å and 6 Tl at 3.33 to 3.73 Å. Te3 has 3 Te (1 at 2.90, 1 at 3.09 and 1 at 3.27 Å) and 5 Tl at 3.48 to 3.82 Å.", "DFT ends in this structure from the starting structure. From a learned potential's guess it ends instead in another form, with space group Immm and 34.32 Å³ per atom, which is 32 meV per atom lower.", "Written out, that form is {\"group\": \"Immm\", \"cell\": {\"a\": 4.32, \"b\": 8.294, \"c\": 9.579}, \"sites\": [[\"Tl\", \"4i\", 0, 0, 0.2932], [\"Te\", \"2b\", 0, 0.5, 0.5], [\"Te\", \"4g\", 0, 0.2635, 0]]}", "Neighbours in that form: Tl has 8 Te (4 at 3.53, 2 at 3.54 and 2 at 3.56 Å). Te1 has 4 Te at 3.07 Å and 4 Tl at 3.54 Å. Te2 has 2 Te at 3.07 Å (89° apart) and 6 Tl (4 at 3.53 and 2 at 3.56 Å). The shortest Tl–Tl distance is 3.96 Å.", "What follows is of the first structure, and not of that form.", "Formation energy: −0.141 eV per atom, from hcp Tl (space group P6_3/mmc) and trigonal Te (space group P3_121).", "Magnetism: no moments survive from a start with parallel spins.", "Band gap (rev-vdW-DF2): 0.30 eV, indirect, from a point near k = (0.42, 0, −0.58) to a point near k = (0, 0.43, 0). The least direct gap is 0.59 eV, at a point near k = (0.17, 0.54, −0.03). Spin–orbit coupling, which is left out, may narrow or close this gap. In our tests on 202 insulators with thallium, pooled over methods from PBE and r²SCAN to hybrids and G₀W₀, it took 0.15 eV off the gap in the median, and up to 1.0. Here k is in the reciprocal axes of the conventional cell."]}, "run_times": {"this_calculation": ["VASP, rev-vdW-DF2 single point, 2 runs (10 atoms, spin-polarised, light settings): 39 s (15 k-points) and 60 s (12 k-points) on 16 vCPUs.", "The learned potential PET-OMat, finite-difference Hessian to precondition DFT's relaxation, 7 runs (10 atoms): 9 s each on 4 vCPUs (Intel Xeon), summing to 63 s.", "VASP, rev-vdW-DF2 relaxation, 7 runs (10 atoms): from 2.8 min (12 k-points, 6 steps) to 14 min (36 k-points, 18 steps) on 16 vCPUs, summing to 54 min.", "VASP, rev-vdW-DF2 single point with band energies (10 atoms, 60 k-points, bands at 256 k-points): 5.0 min on 16 vCPUs (Intel Xeon).", "Together these used 16 vCPU-hours."]}}